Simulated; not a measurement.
{"formula": "SrGa2O4", "space_group": "P2_1", "property": "point defect", "of": {"defect": "Si on Ga's site", "site": ["Ga", "2a", 0.2239, 0.6726, 0.7159]}, "method": {"name": "DD-RSH-CAM supercell at one k-point, with the atoms held where r²SCAN left them after a search in PBEsol, and corrected for its size", "program": "VASP 6.6.1, with our DFT code for the band gap and the permittivities, and pydefect 0.10.1 for the correction", "known_error": "Seventeen donors' levels were 0.19 eV from measured ones on average, but the six deeper than 0.1 eV were 0.4 off and the worst 1.7."}, "notes": ["Only the nearest neighbours are listed, so longer bonds may be left out.", "The remaining notes are on the crystal's structure and ground state.", "The gap in r²SCAN is typically 20 to 30% too narrow, by our tests."], "caution": "Some of these results are doubtful; see the notes after them.", "structure": {"cell": {"a": 5.316, "b": 8.984, "c": 8.496, "beta": 93.77}, "sites": [["Sr", "2a", 0.1964, 0, 0.0361], ["Sr", "2a", 0.2459, 0.008, 0.49], ["Ga", "2a", 0.1927, 0.6756, 0.3242], ["Ga", "2a", 0.2239, 0.6726, 0.7159], ["Ga", "2a", 0.2694, 0.3449, 0.2024], ["Ga", "2a", 0.2942, 0.333, 0.8094], ["O", "2a", 0.0627, 0.7931, 0.852], ["O", "2a", 0.0894, 0.4841, 0.7298], ["O", "2a", 0.0961, 0.7361, 0.5201], ["O", "2a", 0.1165, 0.1568, 0.7898], ["O", "2a", 0.3419, 0.4925, 0.3469], ["O", "2a", 0.3694, 0.4075, 0.0103], ["O", "2a", 0.3944, 0.8293, 0.2699], ["O", "2a", 0.4293, 0.1685, 0.2643]], "relaxed_in": "r²SCAN", "starting_structure": "a guess, made by putting other elements into another crystal's structure, and relaxing or resizing it with learned potentials"}, "values": {"host_band_gap_eV": 6.79, "stable_charges": [1, 0], "transition_levels": [{"charges": "+1/0", "above_valence_band_eV": 6.74, "below_conduction_band_eV": 0.06, "kind": "shallow donor"}]}, "ground_state": {"method": "r²SCAN", "program": "our DFT code", "energy_above_hull_meV_per_atom": 7, "magnetic_order": "none"}, "notes_on_the_results": {"notes": ["Charges from +1 to −1 were calculated, in a supercell of 56 atoms whose images lie 9.7 Å apart. There, at one mean-value k-point, away from Γ, VASP relaxed 13 defect structures with PBEsol, and then, with r²SCAN, the best at each charge that the defect held. A relaxation stops, often at its first step in the second functional, once it is predicted to gain under 4 meV more in the first or 8 meV in the second, and that gain is counted. One that runs out of steps may have up to 50 meV left. The size correction (after Kumagai and Oba) uses a static permittivity of 7.8 to 11.1 by axis. Of three sites it is on the one that is lowest at a charge of +1, by 0.04 and 0.07 eV in PBEsol. Its other charges were started only there, and on another site its levels may differ. Of the four sites that Ga has, only three were calculated.", "VASP then ran DD-RSH-CAM on three of the defect's structures and on the perfect cell, with the atoms held. Those are the states that were stable in r²SCAN or might become so, and the hybrid hasn't tested any other charge. The valence-band top is the perfect cell's highest level, moved by r²SCAN's step from its k-point to the true top, and the gap of 6.8 eV is DD-RSH-CAM's by our DFT code. DD-RSH-CAM's share of exact exchange falls from 100% at short range to 32% at long range, which is the inverse of the crystal's electronic permittivity, and is half way between at 0.4 Å.", "As the Fermi level rises through the gap, the defect's charge goes from +1 to 0. (+1/0) is shallow: no deeper state of its electron was found, and a hydrogen-like model with a calculated band mass of 0.38 free-electron masses binds it by roughly 0.058 eV. No negative state was found to be stable in the gap (though −1 misses by only 0.04 eV).", "Counting from the valence-band top, the study from r²SCAN's energies, in HSE06's gap of 4.8 eV, has (+1/0) shallow, about 0.058 eV from the conduction-band bottom by a hydrogen-like model.", "At a charge of +1, it has 4 O at 1.64 Å, where Ga had 4 O at 1.84 Å.", "In DD-RSH-CAM some of the charge is in a band at a charge of 0, so that state is left out.", "At a charge of −1, DD-RSH-CAM leaves a force of 0.7 eV/Å, net of any in the perfect cell, on an atom of a localised state that misses being stable by 0.04 eV, so that state might gain up to some tenths of an eV by relaxing.", "At a charge of −1 the extra electrons spread widely from each of the search's usual starting structures that settled in PBEsol, whose conduction band lies too low. So four distorted starting structures were relaxed again at a k-point where that band lies 1.01 eV higher. The lowest structure that kept those electrons localised was relaxed in r²SCAN at the usual k-point, and kept them there too.", "These further numbers aren't settled. A state at a charge of 0 isn't counted, since some of the charge is in a band. If it is counted, then by DD-RSH-CAM's own states, at +1, 0 and −1, (+1/0) lies 0.11 eV below the conduction-band bottom. The energy of so spread an electron depends on the cell. At its one k-point, the perfect crystal's lowest empty level lies 0.61 eV above the conduction-band bottom, and the electron gains up to 0.60 eV by exchange with itself.", "A shallow level's depth isn't the hybrid's own, since the model takes its mass and permittivity from the study in r²SCAN. In our tests on nine oxides of Zn, Cd or main-group metals, DD-RSH-CAM's gap was always wider than the measured one, by 0.7 eV on average. So this gap may be too wide, and levels may lie nearer one edge or both than is given.", "The remaining notes are on the crystal's structure and ground state.", "The crystal lies 7 meV per atom above another structure of this formula, one from the Materials Project in space group P2_1/c."]}, "run_times": {"this_property": ["Our DFT code, r²SCAN DFPT permittivity and Born charges with their ground state (28 atoms, 24 k-points, further k-points of its own for the field's response): 62 s on 16 vCPUs (Intel Xeon).", "Our DFT code, RPA@r²SCAN dielectric matrix at one q-point with its ground state (28 atoms, 2 k-points, 1,689 empty bands, 150 eV screening cutoff): 92 s on 16 vCPUs (Intel Xeon).", "Our DFT code, DD-RSH-CAM single point (28 atoms, 16 k-points): 4.0 min on 16 vCPUs (Intel Xeon).", "Our DFT code, r²SCAN single point (28 atoms, 24 k-points): 35 s on 4 vCPUs (Intel Xeon).", "Our DFT code, HSE06 single point (28 atoms, 16 k-points): 3.2 min on 16 vCPUs (Intel Xeon).", "Our DFT code, r²SCAN single point with band energies (28 atoms, 54 k-points, bands at 4 k-points): 11 s on 16 vCPUs (AMD EPYC).", "Our DFT code, r²SCAN DFPT Γ-point phonons, permittivity and Born charges with their ground state (28 atoms, 24 k-points, further k-points of its own for the field's response): 6.7 min on 16 vCPUs (Intel Xeon).", "pydefect, finite-size charge corrections, 15 runs: 2 to 3 s each on 4 vCPUs, summing to 35 s.", "Its runs, timed or not, include those on the perfect crystal, and the semilocal search for the defect's structures."]}}